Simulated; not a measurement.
{"formula": "BaNbO3", "space_group": "P6_3/mmc", "property": "surface energy and band edges", "of": {"face": "(1 0 -1 1)", "terminations": ["2 O, with Nb at 0.13 Å beneath it as cut", "Nb, with BaO at 0.89 Å beneath it as cut"]}, "method": {"name": "r²SCAN on a slab", "program": "dft"}, "notes": ["The cut breaks 21.8 Ba–O (2.92 to 2.99 Å), 7.8 Nb–O (2.06 Å) and 1.6 Nb–Nb (2.47 Å) bonds per nm², for the two new faces together.", "The slab's two sides differ, so its energy and stress are their means, and any pair of numbers is in the order of the terminations.", "The slab is bare and stoichiometric. A learned potential (PET-OMat) chose its cut."], "caution": "Some of these results are doubtful; see the notes after them.", "values": {"mean_surface_energy_J_per_m2": null, "ionisation_energy_eV": null, "electron_affinity_eV": null}, "structure": {"cell": {"a": 5.976, "c": 9.415}, "sites": [["Ba", "2a", 0, 0, 0], ["Ba", "2c", "1/3", "2/3", 0.25], ["Nb", "4f", "1/3", "2/3", 0.6188], ["O", "6g", 0.5, 0, 0], ["O", "6h", 0.8264, 0.6528, 0.25]], "relaxed_in": "r²SCAN", "starting_structure": "a calculated one from the Open Quantum Materials Database", "slab": {"atoms": 100, "thickness_A": 22.7, "surface_cell": {"a": 5.98, "b": 11.15, "gamma": 74.5}}}, "ground_state": {"method": "r²SCAN", "program": "dft", "energy_above_hull_meV_per_atom": 79, "magnetic_order": "none"}, "notes_on_the_results": {"notes": ["Those differ slightly, which adds to the error of any difference between the runs, and can by itself fail a check.", "As cut, the slab seems to have an electric field inside, from a polar cut or from charge that passes between its sides, and it wasn't relaxed. Another termination of this face needn't have one. Such a field tilts a slab's levels, and makes its energy depend on its thickness. So its figures are unreliable, and none is given as a value.", "The remaining notes are on the crystal's structure and ground state.", "The crystal lies 79 meV per atom above another structure of this formula, one from the Materials Project in space group Pm-3m.", "In r²SCAN, a gap as narrow as this crystal's is often half the real one, or less."], "on_the_method": {"known_error": "None applies, since it gives no value."}}, "run_times": {"this_property": ["The learned potential PET-OMat, first guess at the structure, which DFT may not use (20 atoms): 8 s on 4 vCPUs (Intel Xeon).", "The learned potential PET-OMat, screening and relaxations of candidate slabs, 4 runs: from 84 s (at most 128 atoms, 1 face) to 9.9 min (at most 128 atoms, 13 faces) on 16 vCPUs (AMD EPYC), summing to 20 min.", "r²SCAN single point, 18 runs: from 13 s (60 atoms, 6 k-points, cell with vacuum) to 18 min (120 atoms, 60 k-points, cell with vacuum) on 16 vCPUs, summing to 70 min.", "r²SCAN single point, 4 runs: from 23 s (20 atoms, 100 k-points) to 65 s (20 atoms, 120 k-points) on 4 vCPUs (Intel Xeon), summing to 2.8 min.", "r²SCAN relaxation in a fixed cell, 7 runs (cell with vacuum): from 47 s (40 atoms, 12 k-points, 7 steps) to 21 min (120 atoms, 28 k-points, 10 steps) on 16 vCPUs, summing to 37 min.", "r²SCAN single point with band energies, 2 runs (15 k-points, cell with vacuum): 2.1 min (60 atoms, bands at 18 k-points) and 6.2 min (100 atoms, bands at 22 k-points) on 16 vCPUs (Intel Xeon).", "r²SCAN single point with band energies (20 atoms, 75 k-points, bands at 1 k-point): 13 s on 4 vCPUs (Intel Xeon).", "HSE06 single point, 3 runs: from 21 s (20 atoms, 75 k-points) to 6.1 min (60 atoms, 6 k-points, cell with vacuum) on 16 vCPUs (Intel Xeon), summing to 7.8 min.", "HSE06 single point (20 atoms, 75 k-points): 47 s on 16 vCPUs (AMD EPYC).", "HSE06 single point with band energies (20 atoms, 75 k-points, bands at 3 k-points): 84 s on 16 vCPUs (AMD EPYC).", "Together these used 39 vCPU-hours.", "These runs were for 5 cuts of its faces together."]}}